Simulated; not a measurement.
{"formula": "Bi2Mo2O9", "space_group": "P2_1/c", "property": "the electronic and static permittivities, Born charges and optical vibrations at Γ", "method": {"name": "the dielectric response, starting from the crystal as relaxed in r²SCAN+rVV10", "program": "our DFT code", "run_in": "r²SCAN+rVV10", "as_run": ["Our DFT code calculated the response to a field by perturbation theory in r²SCAN, and the vibrations at Γ from displacements in r²SCAN+rVV10, for the relaxed crystal."], "by_quantity": ["birefringence: r²SCAN, of the electrons alone, at long wavelengths; in size", "electronic permittivity: r²SCAN", "refractive index: r²SCAN, of the electrons alone, at long wavelengths"], "in_general": "Perturbation theory gives the electronic permittivity and, except in most magnets, the Born charges. Where it can't take the ground state's functional, another stands in. Harmonic vibrations give the ions' part. Against measurements, r²SCAN's electronic permittivity was typically 5% off (HSE06's 2%), at worst 31% high or 66% low, and the top frequency 3%. Across 120 crystals, r²SCAN's static permittivity was typically 4% off below 20, and 21% above. Our DFT code gives the electrons' response and force constants. A repeat uses VASP. Our own scripts take slopes where runs give only forces or Berry phases, impose symmetry and sum rules, find the modes, and apply Gonze and Lee's formulas."}, "notes": ["Our DFT code calculated the response to a field by perturbation theory in r²SCAN, and the vibrations at Γ from displacements in r²SCAN+rVV10, for the relaxed crystal."], "values": {"electronic_permittivity": "5.08 (in r²SCAN)", "static_permittivity": 30.7, "refractive_index": "2.253 (in r²SCAN)", "birefringence": "0.054 (in r²SCAN)", "lowest_optical_vibration_at_Γ_in_cm⁻¹": 41, "highest_vibration_at_Γ_without_the_longitudinal_shift_in_cm⁻¹": 919, "highest_vibration_at_Γ_with_the_longitudinal_shift_in_cm⁻¹": 922}, "structure": {"cell": {"a": 11.796, "b": 10.762, "c": 16.722, "beta": 134.66}, "sites": [["Bi", "4e", 0.0041, 0.1228, 0.2447], ["Bi", "4e", 0.3385, 0.6236, 0.2529], ["Bi", "4e", 0.3462, 0.6228, 0.6023], ["Bi", "4e", 0.3541, 0.1213, 0.5995], ["Mo", "4e", 0.0032, 0.626, 0.92], ["Mo", "4e", 0.0042, 0.6279, 0.5867], ["Mo", "4e", 0.3291, 0.6222, 0.9175], ["Mo", "4e", 0.3373, 0.1326, 0.9195], ["O", "4e", 0.0862, 0.2425, 0.6829], ["O", "4e", 0.0859, 0.507, 0.9008], ["O", "4e", 0.0968, 0.008, 0.9082], ["O", "4e", 0.0977, 0.7424, 0.6947], ["O", "4e", 0.1408, 0.2073, 0.0397], ["O", "4e", 0.1494, 0.0524, 0.599], ["O", "4e", 0.1545, 0.5619, 0.5996], ["O", "4e", 0.1666, 0.6902, 0.0569], ["O", "4e", 0.208, 0.5119, 0.8076], ["O", "4e", 0.2162, 0.2532, 0.9005], ["O", "4e", 0.217, 0.7421, 0.9092], ["O", "4e", 0.2219, 0.0131, 0.8182], ["O", "4e", 0.4337, 0.5439, 0.0449], ["O", "4e", 0.4453, 0.0628, 0.0545], ["O", "4e", 0.4545, 0.6959, 0.9065], ["O", "4e", 0.4573, 0.1902, 0.9019], ["O", "4e", 0.4693, 0.7376, 0.7524], ["O", "4e", 0.4737, 0.0065, 0.7485]], "relaxed_in": "r²SCAN+rVV10", "starting_structure": "a measured one from the Crystallography Open Database"}, "notes_on_the_results": {"notes": ["Electronic permittivity ε∞, with the ions held: 5.18 along b, and from 4.94 to 5.11 in the plane of a and c, with a mean of 5.08. Well below the gap and above the vibrations, the mean gives a refractive index of 2.253, and the birefringence is 0.054.", "Born charges in e, as means over directions, with their range over an element's sites: Bi +5.03 to +6.01, Mo +5.01 to +5.37, O −2.65 to −1.79.", "Static permittivity, with the ions free and the cell held: 31.9 along b, and from 25.3 to 34.8 in the plane of a and c, with a mean of 30.7. Of the 25.6 that the ions add to the mean, 3.44 comes from the vibration at 65 cm⁻¹ (kinetic energy 49% Bi, 28% Mo and 22% O) and 2.72 from that at 93 cm⁻¹ (42% Bi, 35% O and 23% Mo). The lowest vibration that adds 0.1 or more is at 41 cm⁻¹ (73% Bi, 14% O and 14% Mo), and adds 0.16. The polar vibrations' mean frequency, weighted by what each adds and taken over inverse squares, is 82 cm⁻¹.", "Optical vibrations at Γ, without the longitudinal shift, run from 41 to 919 cm⁻¹, and number 309. The lowest one's kinetic energy is 81% Bi, and the highest one's 85% O and 15% Mo. With the field that a long polar wave brings, the highest frequency in any direction is 922 cm⁻¹."]}, "run_times": {"this_calculation": ["Our DFT code, r²SCAN+rVV10 finite-difference Γ-point phonons with their ground state (104 atoms, 12 k-points): 2.3 h on 16 vCPUs (AMD EPYC).", "Our DFT code, r²SCAN DFPT permittivity and Born charges with their ground state (104 atoms, 12 k-points, further k-points of its own for the field's response): 2.6 min on 16 vCPUs (AMD EPYC).", "Together these used 37 vCPU-hours."]}}